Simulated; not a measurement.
{"formula": "CsPdTe", "space_group": "C2/m", "property": "lattice thermal conductivity", "of": {"temperature_K": 300}, "method": {"name": "the phonons' Boltzmann equation with three-phonon, four-phonon and isotope scattering but none by electrons, and wave-like tunnelling between branches, on forces from r²SCAN+rVV10", "program": "The DFT code, phono3py 4.13 and FourPhonon 1.3, with our own scripts for the force constants", "known_error": "In our test on six metals, against the lattice's part in published calculations that have the electrons' scattering, three came within 15% and three were about 2 to 4 times too high, and four carbides and nitrides that we checked for their high values were 4 to 9 times too high."}, "notes": ["The crystal is taken as perfectly ordered, and any mixing of its elements on one kind of site, as in a solid solution, would usually lower the conductivity, and greatly if their masses differ widely.", "The conductivity is a mean over directions, for the perfect lattice as it is at 0 K, whether or not that survives to this temperature.", "The force constants were fitted to the forces in 244 randomly displaced supercells, without the long-range forces of Born charges, which need a gap.", "The strongest bonds set the cubic forces' share, which says little of a loosely held atom.", "The carriers' medians are weighted by the heat that each mode carries, and that of the free path needn't be the product of the other two. These medians follow whichever modes still carry the heat, so more scattering can raise them.", "The carriers' speed along a direction is only its part that way, and the figures that name no direction are of the mean.", "Branches are counted from the lowest at each wavevector.", "The phonons' mesh has 2,210 wavevectors, and a listed mode's share of the heat is that of all its equivalent wavevectors together. The modes nearest Γ also stand for the longer waves that the mesh misses, so their shares, and those of the lowest frequencies, depend on the mesh. The four-phonon rates are sampled at random, so the lifetime and share of a mode that is scattered mostly that way can be far off.", "Tunnelling between branches is in the conductivity, and is left out of the shares of the heat and of the medians.", "The heat capacity and the diffusivity too are the vibrations' alone.", "The supercells' electrons are smeared by 0.2 eV, which weakens any anomaly that comes from the Fermi surface.", "Wavevectors q are in the reciprocal axes of the conventional cell.", "The values leave out spin–orbit coupling."], "caution": "Some of these results are doubtful; see the notes after them.", "values": {"conductivity_W_per_m_K": 0.83, "conductivity_by_axis_W_per_m_K": {"a": 0.49, "b": 1.5, "c": 0.48}, "isotopically_pure_conductivity_W_per_m_K": 0.83, "conductivity_in_100_nm_grains_W_per_m_K": 0.7, "conductivity_by_axis_within_one_100_nm_grain_W_per_m_K": {"a": 0.39, "b": 1.3, "c": 0.36}, "frequency_below_which_heat_is_carried_in_100_nm_grains_cm-1": {"50%": 31, "90%": 152}, "percent_of_heat_by_the_lowest_three_branches_in_100_nm_grains": 62, "lattice_thermal_diffusivity_mm2_per_s": 0.72, "isochoric_heat_capacity_MJ_per_m3_K": 1.15, "heat_carriers": {"median_free_path_nm": 9.4, "median_speed_km_per_s": 1.5, "median_lifetime_ps": 6.0, "percent_of_heat_capacity_that_carries_half_the_heat": 2.4}, "heat_carriers_along_the_best_direction": {"median_speed_km_per_s": 1.5, "median_lifetime_ps": 4.7, "percent_of_heat_capacity_that_carries_half_the_heat": 2.9}, "heat_carriers_along_the_worst_direction": {"median_speed_km_per_s": 0.98, "median_lifetime_ps": 11, "percent_of_heat_capacity_that_carries_half_the_heat": 0.37}, "frequency_below_which_heat_is_carried_cm-1": {"50%": 28, "90%": 144}, "percent_of_heat_by_frequency_cm-1": {"0 to 20": 35, "20 to 40": 33, "40 to 60": 13, "60 to 80": 3, "80 to 100": 0, "100 to 120": 2, "120 to 140": 2, "140 to 160": 6, "over 160": 5}, "percent_of_heat_by_branch": {"1": 23, "2": 25, "3": 21, "4": 3, "5": 4, "6": 4, "7 to 18": 22}, "modes_that_carry_the_most_heat": [{"branch": 3, "at": "q = (0, 1/17, 0)", "equivalent_wavevectors": 2, "frequency_cm-1": 15, "speed_km_per_s": 3.4, "lifetime_ps": 42, "percent_of_heat": 2.1}, {"branch": 1, "at": "q = (0, 0, 1/13)", "equivalent_wavevectors": 2, "frequency_cm-1": 4, "speed_km_per_s": 0.97, "lifetime_ps": 550, "percent_of_heat": 2.0}, {"branch": 3, "at": "q = (1/5, 1/17, −1/13)", "equivalent_wavevectors": 4, "frequency_cm-1": 16, "speed_km_per_s": 2.9, "lifetime_ps": 23, "percent_of_heat": 1.4}, {"branch": 3, "at": "q = (0, 1/17, 1/13)", "equivalent_wavevectors": 4, "frequency_cm-1": 16, "speed_km_per_s": 3.1, "lifetime_ps": 18, "percent_of_heat": 1.3}, {"branch": 1, "at": "q = (1/5, 0, 0)", "equivalent_wavevectors": 2, "frequency_cm-1": 5, "speed_km_per_s": 0.99, "lifetime_ps": 240, "percent_of_heat": 1.1}, {"branch": 2, "at": "q = (1/5, 1/17, −1/13)", "equivalent_wavevectors": 4, "frequency_cm-1": 12, "speed_km_per_s": 1.9, "lifetime_ps": 43, "percent_of_heat": 1.1}, {"branch": 3, "at": "q = (0, 0, 1/13)", "equivalent_wavevectors": 2, "frequency_cm-1": 9, "speed_km_per_s": 2.2, "lifetime_ps": 53, "percent_of_heat": 1.0}, {"branch": 3, "at": "q = (1/5, 0, −1/13)", "equivalent_wavevectors": 2, "frequency_cm-1": 13, "speed_km_per_s": 2.3, "lifetime_ps": 38, "percent_of_heat": 1.0}], "heat_capacity_weighted_anharmonic_linewidth_percent_of_frequency": 4.4, "cubic_forces_at_classical_thermal_displacements_percent_of_harmonic": 26, "four_phonon_percent_of_heat_carrying_phonons_scattering": 19, "tunnelling_percent_of_conductivity": 8}, "structure": {"cell": {"a": 14.124, "b": 4.632, "c": 6.77, "beta": 107.48}, "sites": [["Cs", "4i", 0.1046, 1, 0.2935], ["Pd", "4i", 0.2085, 1, 0.8954], ["Te", "4i", 0.3731, 1, 0.2206]], "relaxed_in": "r²SCAN+rVV10", "starting_structure": "a calculated one from the Open Quantum Materials Database"}, "ground_state": {"method": "r²SCAN+rVV10", "program": "dft", "energy_above_hull_meV_per_atom": 16, "magnetic_order": "none"}, "notes_on_the_results": {"notes": ["In r²SCAN+rVV10 the crystal has no gap, or one of under 0.1 eV. Heat that electrons carry, which is most of a good metal's, is left out, and so is their scattering of phonons. In our test, InAs, InSb and black phosphorus, whose calculated gaps are under 0.1 eV, came within 13% of their measured conductivities. Cu, TiC and θ-TaN came within 15% of the lattice's part in published calculations that have that scattering, but W was 4 times as high. Al was about 2 to 3.5 times as high as published even without it. TiN, HfN, TaC and NbC, which were checked for their high values, were 4 to 9 times as high as published lattice parts.", "The conductivity would be 28% higher without four-phonon scattering, and 3% lower in the relaxation-time approximation.", "Our own correction for the longest sound waves, which phono3py's mesh samples poorly, gives 7% of the conductivity.", "The grains' walls are taken to scatter every phonon. The conductivity in grains includes 0.06 W/(m K) of tunnelling, which was calculated again with the walls' scattering added to the modes' widths. The values by axis within one grain include tunnelling.", "Tunnelling isn't calculated again for the mean values without four-phonon scattering and with one isotope of each element, but is held at 0.06 W/(m K).", "By the fitted force constants, the lowest optical mode at Γ is 34 cm⁻¹, with 56% of its kinetic energy on Te and 35% on Cs; and the lowest mode of the waves that double the cell, at q = (1, 0, 1/2), is 14 cm⁻¹, moving the atoms mostly along b, with 36% of its kinetic energy on Te, 33% on Cs and 31% on Pd. Under 40 cm⁻¹ the fit can be off by tens of cm⁻¹, and can hide a weak instability. A mode can be low because its atoms are heavy, so these shares needn't show which atom is held most loosely.", "At 300 K its phonons are strongly damped. Heat then also shifts their frequencies, which is left out, and can change the value by a third or more.", "A separate calculation of its harmonic spectrum, by frozen waves, found no imaginary mode at its own wavevectors.", "The remaining notes are on the crystal's structure and ground state.", "The crystal's relaxation began in space group P-1 with 6 atoms in the primitive cell, and ended within 0.03 Å of the higher symmetry of space group C2/m."]}, "run_times": {"this_property": ["Drawing of randomly displaced supercells: 1 s on 4 vCPUs (Intel Xeon).", "r²SCAN+rVV10 single point, 248 runs: from 11 s (18 atoms, 36 k-points) to 62 s (30 atoms, 24 k-points) on 16 vCPUs (Intel Xeon), summing to 2.0 h.", "phono3py and FourPhonon, phonon Boltzmann transport with three-phonon scattering and randomly sampled four-phonon processes, after a fit of force constants to given forces (6 atoms, 2,210 three-phonon q-points): 9.3 min on 16 vCPUs (AMD EPYC).", "Together these used 34 vCPU-hours."]}}